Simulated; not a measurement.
{"formula": "LaCuSe2", "space_group": "P2_1/c", "property": "Seebeck coefficient against doping and temperature", "of": {"carriers": "electrons"}, "method": {"name": "Boltzmann equation at a constant relaxation time, on HSE06's bands with spin–orbit coupling, as our own script fitted them to its levels and r²SCAN's", "program": "The DFT code and BoltzTraP2 26.3.1", "known_error": "In our only tests with gaps over 1 eV in r²SCAN, on three oxides and TiCoSb, whose gaps reach 2.2 eV, it fell short of all 14 measured coefficients, typically by a third."}, "notes": ["BoltzTraP2 interpolated the bands from 192 k-points that symmetry leaves distinct, and misses further points near the edges by about 1 meV.", "Each mass is that of one parabolic band with as many electrons and the same conductivity or Seebeck coefficient.", "The values without an axis are for grains of all orientations side by side. In so low a symmetry the axes are the conductivity's principal ones, which are found anew at each doping and temperature.", "While one sign of carrier conducts, the coefficient depends on how the relaxation time changes with energy, and not on its length. The second set of values has scattering in proportion to the density of states, which in doped crystals missed measurements by more, nearly always falling short, and sometimes had the wrong sign.", "Doping only moves the Fermi level in the static crystal's bands, which is crude at 10²¹ per cm³. Phonon drag and polarons are left out, and whether the crystal can be so doped or so heated isn't calculated.", "The remaining notes are on the crystal's structure and ground state.", "r²SCAN puts Cu's and Ag's filled d levels too high, so such a compound's gap is typically 0.6 to 1.1 eV too narrow, and can close."], "caution": "Some of these results are doubtful; see the notes after them.", "structure": {"cell": {"a": 6.853, "b": 7.596, "c": 7.24, "beta": 97.26}, "sites": [["La", "4e", 0.191, 0.0503, 0.2999], ["Cu", "4e", 0.4314, 0.6571, 0.452], ["Se", "4e", 0.0901, 0.7249, 0.4985], ["Se", "4e", 0.4088, 0.1144, 0.7229]], "relaxed_in": "r²SCAN", "starting_structure": "a measured one from the Crystallography Open Database"}, "values": {"net_doping_per_cm3": [1e+18, 1e+19, 1e+20, 1e+21], "seebeck_coefficient_microvolt_per_K": {"300 K": [-389, -201, -75, -38], "600 K": [-498, -305, -145, -72], "900 K": [-580, -384, -209, -101]}, "seebeck_coefficient_with_scattering_by_density_of_states_microvolt_per_K": {"300 K": [-330, -145, -23, 12], "600 K": [-421, -227, -62, 16], "900 K": [-483, -287, -106, 5]}, "seebeck_coefficient_by_axis_microvolt_per_K": {"best conducting": {"300 K": [-384, -196, -81, -36], "600 K": [-507, -314, -154, -71], "900 K": [-590, -394, -217, -98]}, "second": {"300 K": [-393, -205, -67, -12], "600 K": [-485, -291, -127, -48], "900 K": [-555, -359, -180, -91]}, "third": {"300 K": [-391, -204, -76, -75], "600 K": [-512, -319, -165, -105], "900 K": [-617, -422, -254, -122]}}, "conductivity_over_relaxation_time_1e18_per_ohm_m_s": {"300 K": [0.067, 0.65, 5.1, 27], "600 K": [0.055, 0.54, 4.6, 26], "900 K": [0.044, 0.44, 3.9, 24]}, "conductivity_over_relaxation_time_by_axis_1e18_per_ohm_m_s": {"best conducting": {"300 K": [0.091, 0.87, 7.1, 43], "600 K": [0.076, 0.74, 6.6, 41], "900 K": [0.063, 0.63, 5.7, 38]}, "second": {"300 K": [0.087, 0.85, 6.3, 20], "600 K": [0.07, 0.68, 5.4, 20], "900 K": [0.051, 0.5, 4.2, 19]}, "third": {"300 K": [0.024, 0.23, 1.9, 17], "600 K": [0.02, 0.2, 1.8, 16], "900 K": [0.018, 0.18, 1.7, 16]}}, "undoped_seebeck_coefficient_microvolt_per_K": {"900 K": -42}, "undoped_seebeck_coefficient_with_scattering_by_density_of_states_microvolt_per_K": {"900 K": -93}, "undoped_seebeck_coefficient_by_axis_microvolt_per_K": {"best conducting": {"900 K": 167}, "second": {"900 K": -501}, "third": {"900 K": 274}}, "undoped_conductivity_over_relaxation_time_1e18_per_ohm_m_s": {"900 K": 0.00013}, "undoped_conductivity_over_relaxation_time_by_axis_1e18_per_ohm_m_s": {"best conducting": {"900 K": 0.00018}, "second": {"900 K": 0.00013}, "third": {"900 K": 6.9e-05}}, "undoped_carriers_of_each_sign_per_cm3": {"900 K": 1500000000000000.0}, "fermi_level_above_the_conduction_band_bottom_eV": {"300 K": [-0.05, 0.02, 0.14, 0.39], "600 K": [-0.17, -0.04, 0.11, 0.37], "900 K": [-0.32, -0.14, 0.06, 0.34]}, "conductivity_mass_in_electron_masses": {"300 K": [0.42, 0.43, 0.55, 1.1], "600 K": [0.51, 0.52, 0.61, 1.1], "900 K": [0.64, 0.65, 0.72, 1.2]}, "seebeck_mass_in_electron_masses": {"300 K": [0.44, 0.45, 0.56, 1.3], "600 K": [0.52, 0.53, 0.63, 1.2], "900 K": [0.65, 0.66, 0.74, 1.2]}, "highest_power_factor_over_relaxation_time_1e10_W_per_m_K2_s": {"300 K": 3.9, "600 K": 13, "900 K": 25}, "doping_at_that_power_factor_per_cm3": {"300 K": 1e+21, "600 K": 1e+21, "900 K": 1e+21}, "seebeck_coefficient_at_that_power_factor_microvolt_per_K": {"300 K": -38, "600 K": -72, "900 K": -101}, "with_a_coefficient_of_at_least_100_microvolt_per_K": {"highest_power_factor_over_relaxation_time_1e10_W_per_m_K2_s": {"300 K": 2.9, "600 K": 11}, "doping_at_that_power_factor_per_cm3": {"300 K": 3e+19, "600 K": 3e+20}, "seebeck_coefficient_at_that_power_factor_microvolt_per_K": {"300 K": -132, "600 K": -101}}, "gap_of_these_bands_eV": 1.66}, "ground_state": {"method": "r²SCAN", "program": "dft", "energy_above_hull_meV_per_atom": 0, "magnetic_order": "none"}, "notes_on_the_results": {"notes": ["The bands are r²SCAN's, corrected by a fit to HSE06's own levels at 48 k-points. Near the edges the fit misses a point that is left out of it by about 10 meV, on average.", "The bands have a gap of 1.66 eV, against a gap of 1.17 eV in r²SCAN with spin–orbit coupling. HSE06 places f bands only roughly, so these results would be unreliable if the narrow f bands of La lay near a band edge, which this calculation doesn't tell.", "Within 0.3 eV of their bottom, the conduction bands have minima at Γ (one valley).", "The undoped values hang on the gap, and the coefficient above all on the assumption that electrons and holes have the same relaxation time. At 900 K they hold only for a perfect crystal, since a real one's defects can outnumber so few carriers. At 900 K the coefficient can be tens of μV/K off, since the sums count no state over 18 kT from the Fermi level. At 300 and 600 K the gap is too wide for the sums to give them.", "The highest power factor is sought among the dopings of 10¹⁷ to 10²¹ per cm³ that give the coefficient the carriers' own sign, and leave the Fermi level within 0.5 eV of the gap. At 300, 600 and 900 K it is still rising at one of those limits. At 300 and 600 K its coefficient is under 100 μV/K in size, so the carriers' own conduction of heat would leave a poor thermoelectric."]}, "run_times": {"this_property": ["r²SCAN+SOC single point with band energies, 8 runs (16 atoms, 36 k-points): from 26 s (bands at 6 k-points) to 69 s (bands at 54 k-points) on 16 vCPUs (AMD EPYC), summing to 5.8 min.", "Gaussian-process model of a hybrid's correction to the bands, 4 runs: 1 to 2 s each on 4 vCPUs (AMD EPYC), summing to 7 s.", "HSE06+SOC single point with band energies, 7 runs (16 atoms, 12 k-points, bands at 6 k-points, light settings): 99 s to 2.0 min each on 32 vCPUs (AMD EPYC), summing to 13 min.", "BoltzTraP2, band interpolation and Boltzmann transport (16 atoms, 10 bands, 192 irreducible k-points): 3 s on 4 vCPUs (AMD EPYC).", "BoltzTraP2, band interpolation and search for valleys (16 atoms, 10 bands, 192 irreducible k-points): 2 s on 4 vCPUs (AMD EPYC).", "Together these used 8.3 vCPU-hours."]}}